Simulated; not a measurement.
{"formula": "In3SbSe6", "space_group": "P2_1/m", "property": "Bader charges", "method": {"name": "r²SCAN+rVV10, with Bader's analysis of the density", "program": "our DFT code", "known_error": "In our tests on over 100 crystals, our DFT code's and VASP's mean charges of an element differed by 0.01 e in the median, and by about 0.3 e at most, in perchlorates, where our DFT code's match a calculation with all the electrons."}, "notes": ["Sites are numbered by element in the order of the structure's list, and are given only where an element's atoms differ by 0.05 e or more.", "A Bader charge is not an oxidation state: in a salt it's usually smaller, and in an alloy it also counts how the atoms share the space.", "Our own script averages the atoms' charges, and gives any maximum of the density on a bond between two like atoms of a non-metal or metalloid to those atoms.", "The values leave out spin–orbit coupling.", "The remaining notes are on the crystal's structure and ground state.", "Without spin–orbit coupling, a narrow gap in r²SCAN+rVV10 of a compound of Sb, Te, Hg or Tl can be too wide as well as too narrow."], "caution": "The crystal's structure or ground state is in some doubt; see the notes after the results.", "values": {"mean_charges_e": {"In": 1.19, "Sb": 1.04, "Se": -0.77}, "charges_of_unlike_sites_e": {"Se1": -0.72, "Se2": -0.78, "Se3": -0.8, "Se4": -0.75, "Se5": -0.75, "Se6": -0.79}, "mean_basin_volumes_Å3": {"In": 17.8, "Sb": 22.7, "Se": 30.3}}, "structure": {"cell": {"a": 11.58, "b": 3.947, "c": 12.878, "beta": 118.8}, "sites": [["In", "2e", 0.0666, 0.25, 0.3834], ["In", "2e", 0.2673, 0.25, 0.0463], ["In", "2e", 0.6424, 0.25, 0.6897], ["Sb", "2e", 0.2742, 0.25, 0.763], ["Se", "2e", 0.0497, 0.25, 0.7762], ["Se", "2e", 0.3163, 0.25, 0.4353], ["Se", "2e", 0.4863, 0.25, 0.2578], ["Se", "2e", 0.6419, 0.25, 0.0564], ["Se", "2e", 0.8538, 0.25, 0.9033], ["Se", "2e", 0.8538, 0.25, 0.4183]], "relaxed_in": "r²SCAN+rVV10", "starting_structure": "a calculated one from the Alexandria database"}, "ground_state": {"method": "r²SCAN+rVV10", "program": "our DFT code", "energy_above_hull_meV_per_atom": 50, "magnetic_order": "none"}, "notes_on_the_results": {"notes": ["The remaining notes are on the crystal's structure and ground state.", "The crystal's relaxation moved far from the starting structure."]}, "run_times": {"this_property": ["Our DFT code, r²SCAN+rVV10 single point with Bader charges (20 atoms, 84 k-points): 25 s on 16 vCPUs (AMD EPYC)."]}}